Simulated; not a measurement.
{"formula": "BaCu(SO4)2", "space_group": "P-1", "property": "infrared spectrum", "method": {"name": "r²SCAN, from the harmonic vibrations at Γ and the Born charges, with those charges from Berry phases, and with the electronic permittivity in HSE06", "program": "dft", "known_error": "In our tests of r²SCAN on 200 measured infrared and Raman lines of 41 crystals, half of the frequencies were within 1.6% and nine in ten within 7%, soft ones worst, but no intensity was compared with a measurement; none of those tests was on a magnet."}, "notes": ["In our tests HSE06's electronic permittivity was 5% below the measured one in MnO, and 7 to 25% below PBEsol+U's in four oxides.", "By symmetry, the optical modes are 15Ag, seen in Raman spectra alone; and 18Au, seen in infrared spectra alone.", "Only a few kinds of bond are examined in naming a mode's motion, so it may also stretch others.", "The lines are at their harmonic, transverse frequencies. Stability away from Γ wasn't calculated. Intensities are areas, averaged over directions and for a mole of the formula as it's written. A relative one has the largest as 100, and is null where symmetry forbids the line. Only the main shares of the kinetic energy are given.", "The remaining notes are on the crystal's structure and ground state.", "r²SCAN can choose the wrong magnetic order, or give one to a crystal that really has none."], "caution": "Some of these results are doubtful; see the notes after them.", "structure": {"cell": {"a": 4.765, "b": 4.898, "c": 7.852, "alpha": 87.91, "beta": 72.66, "gamma": 61.83}, "sites": [["Ba", "1a", 0, 0, 0], ["Cu", "1g", 0, 0.5, 0.5], ["S", "2i", 0.4954, 0.2619, 0.7283], ["O", "2i", 0.1763, 0.7396, 0.3343], ["O", "2i", 0.2421, 0.5195, 0.6612], ["O", "2i", 0.3725, 0.3291, 0.9281], ["O", "2i", 0.4658, 0.0424, 0.3197]], "relaxed_in": "r²SCAN", "starting_structure": "a calculated one from the Alexandria database"}, "values": {"infrared_active_lines": 18, "strongest_line_cm-1": 1048, "its_intensity_km_per_mol": 2214, "total_intensity_km_per_mol": 7487, "highest_polar_longitudinal_frequency_cm-1": 1233, "lines": [{"frequency_cm-1": 69, "symmetry": "Au", "relative_intensity": 0, "raman_active": false, "kinetic_energy": "Ba 40%, O 36%, Cu 22%"}, {"frequency_cm-1": 95, "symmetry": "Au", "relative_intensity": 3, "raman_active": false, "kinetic_energy": "Ba 54%, O 23%, Cu 17%"}, {"frequency_cm-1": 108, "symmetry": "Ag", "relative_intensity": null, "raman_active": true, "kinetic_energy": "O 74%, S 26%", "motion": "shifts SO₄ groups"}, {"frequency_cm-1": 113, "symmetry": "Au", "relative_intensity": 5, "raman_active": false, "kinetic_energy": "Ba 51%, O 35%"}, {"frequency_cm-1": 133, "symmetry": "Ag", "relative_intensity": null, "raman_active": true, "kinetic_energy": "O 77%, S 23%", "motion": "shifts SO₄ groups"}, {"frequency_cm-1": 134, "symmetry": "Au", "relative_intensity": 5, "raman_active": false, "kinetic_energy": "O 54%, Ba 33%"}, {"frequency_cm-1": 143, "symmetry": "Au", "relative_intensity": 5, "raman_active": false, "kinetic_energy": "O 48%, Cu 35%"}, {"frequency_cm-1": 158, "symmetry": "Au", "relative_intensity": 3, "raman_active": false, "kinetic_energy": "O 64%, Cu 30%", "motion": "turns SO₄ groups"}, {"frequency_cm-1": 186, "symmetry": "Ag", "relative_intensity": null, "raman_active": true, "kinetic_energy": "O 82%, S 18%"}, {"frequency_cm-1": 194, "symmetry": "Ag", "relative_intensity": null, "raman_active": true, "kinetic_energy": "O 85%, S 15%", "motion": "turns SO₄ groups"}, {"frequency_cm-1": 200, "symmetry": "Ag", "relative_intensity": null, "raman_active": true, "kinetic_energy": "O 89%", "motion": "turns SO₄ groups"}, {"frequency_cm-1": 201, "symmetry": "Au", "relative_intensity": 2, "raman_active": false, "kinetic_energy": "O 68%, Cu 29%", "motion": "turns SO₄ groups"}, {"frequency_cm-1": 255, "symmetry": "Au", "relative_intensity": 15, "raman_active": false, "kinetic_energy": "Cu 59%, O 33%"}, {"frequency_cm-1": 289, "symmetry": "Ag", "relative_intensity": null, "raman_active": true, "kinetic_energy": "O 90%", "motion": "turns SO₄ groups"}, {"frequency_cm-1": 319, "symmetry": "Au", "relative_intensity": 7, "raman_active": false, "kinetic_energy": "O 54%, Cu 41%", "motion": "stretches Cu–O"}, {"frequency_cm-1": 436, "symmetry": "Au", "relative_intensity": 0, "raman_active": false, "kinetic_energy": "O 96%", "motion": "bends SO₄ groups"}, {"frequency_cm-1": 448, "symmetry": "Ag", "relative_intensity": null, "raman_active": true, "kinetic_energy": "O 99%", "motion": "bends SO₄ groups"}, {"frequency_cm-1": 464, "symmetry": "Au", "relative_intensity": 0, "raman_active": false, "kinetic_energy": "O 96%", "motion": "bends SO₄ groups"}, {"frequency_cm-1": 469, "symmetry": "Ag", "relative_intensity": null, "raman_active": true, "kinetic_energy": "O 99%", "motion": "bends SO₄ groups"}, {"frequency_cm-1": 579, "symmetry": "Au", "relative_intensity": 9, "raman_active": false, "kinetic_energy": "O 76%, S 24%", "motion": "bends SO₄ groups"}, {"frequency_cm-1": 591, "symmetry": "Ag", "relative_intensity": null, "raman_active": true, "kinetic_energy": "O 83%, S 17%", "motion": "bends SO₄ groups"}, {"frequency_cm-1": 618, "symmetry": "Ag", "relative_intensity": null, "raman_active": true, "kinetic_energy": "O 76%, S 24%", "motion": "bends SO₄ groups"}, {"frequency_cm-1": 619, "symmetry": "Au", "relative_intensity": 11, "raman_active": false, "kinetic_energy": "O 75%, S 25%", "motion": "bends SO₄ groups"}, {"frequency_cm-1": 630, "symmetry": "Ag", "relative_intensity": null, "raman_active": true, "kinetic_energy": "O 77%, S 23%", "motion": "bends SO₄ groups"}, {"frequency_cm-1": 639, "symmetry": "Au", "relative_intensity": 11, "raman_active": false, "kinetic_energy": "O 72%, S 26%", "motion": "bends SO₄ groups"}, {"frequency_cm-1": 981, "symmetry": "Au", "relative_intensity": 3, "raman_active": false, "kinetic_energy": "O 99%", "motion": "stretches S–O symmetrically"}, {"frequency_cm-1": 986, "symmetry": "Ag", "relative_intensity": null, "raman_active": true, "kinetic_energy": "O 99%", "motion": "stretches S–O symmetrically"}, {"frequency_cm-1": 1024, "symmetry": "Ag", "relative_intensity": null, "raman_active": true, "kinetic_energy": "O 57%, S 43%", "motion": "stretches S–O antisymmetrically"}, {"frequency_cm-1": 1048, "symmetry": "Au", "relative_intensity": 100, "raman_active": false, "kinetic_energy": "O 59%, S 41%", "motion": "stretches S–O antisymmetrically"}, {"frequency_cm-1": 1051, "symmetry": "Au", "relative_intensity": 89, "raman_active": false, "kinetic_energy": "O 57%, S 43%", "motion": "stretches S–O antisymmetrically"}, {"frequency_cm-1": 1132, "symmetry": "Ag", "relative_intensity": null, "raman_active": true, "kinetic_energy": "O 56%, S 44%", "motion": "stretches S–O antisymmetrically"}, {"frequency_cm-1": 1150, "symmetry": "Au", "relative_intensity": 69, "raman_active": false, "kinetic_energy": "O 58%, S 42%", "motion": "stretches S–O antisymmetrically"}, {"frequency_cm-1": 1166, "symmetry": "Ag", "relative_intensity": null, "raman_active": true, "kinetic_energy": "O 57%, S 43%", "motion": "stretches S–O antisymmetrically"}]}, "ground_state": {"method": "r²SCAN", "program": "dft", "energy_above_hull_meV_per_atom": 28, "magnetic_order": "antiferromagnetic"}, "notes_on_the_results": {"notes": ["The second strongest line, at 1051 cm⁻¹, is 89% as strong as the strongest, so a small error could make them change places.", "The Born charges, as means over directions and each element's atoms, are 2.77 for Ba, 2.33 for Cu, 3.77 for S and −1.58 for O. A line's dipole needn't follow from the mean Born charges, since their principal values run from −2.85 to −0.79 for O.", "The remaining notes are on the crystal's structure and ground state.", "The crystal's relaxation began in space group R-3 with 12 atoms in the primitive cell, and didn't keep that symmetry.", "Without a U, the gap in r²SCAN of a compound with moments on an open d shell can be several times too narrow."]}, "run_times": {"this_property": ["r²SCAN finite-difference Γ-point phonons with their ground state (24 atoms, 84 k-points, spin-polarised): 22 min on 16 vCPUs (Intel Xeon).", "r²SCAN single point with Berry-phase polarisation, 37 runs (24 atoms, 200 k-points, spin-polarised): 31 s to 3.2 min each on 16 vCPUs, summing to 65 min.", "HSE06 single point (24 atoms, 36 k-points, spin-polarised): 78 s on 16 vCPUs (Intel Xeon).", "HSE06 DFPT permittivity and Born charges with their ground state (24 atoms, 36 k-points, further k-points of its own for the field's response, spin-polarised): 10 min on 32 vCPUs (Intel Xeon).", "Together these used 29 vCPU-hours."]}}